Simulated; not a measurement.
{"what": "Modifying a surface, as before an etch: S replaced by Cl, on a monolayer of MoS₂", "coverage": "16 exchanges in the cell, which is 11.5 per nm², or 1 for each (1×1) cell of the unreconstructed face", "series": "The coverage changes, through 2, 4, 8, 12 and 16 in the cell.", "method": "Plane-wave PAW DFT in our DFT code, with a smooth cutoff centred on 570 eV, a Γ-centred 3×3 mesh, a dipole correction, and Gaussian smearing of 0.02 eV, extrapolated to zero. Slabs and gases were relaxed in r²SCAN+rVV10. RPBE, rev-vdW-DF2 and HSE06 are single points on the r²SCAN+rVV10 structures and lattice, and of those only rev-vdW-DF2 has dispersion. The cell keeps the untreated lattice, so a modified layer can be strained. Energies have no zero-point, thermal or spin–orbit terms, and none is a barrier. Each slab's energy had a search for lower electronic states, spin-polarised ones included (a lighter one in HSE06). Each gas is the lowest of a few shapes, in each functional's own lowest spin, which needn't be the measured ground state.", "starting_surface": "Mo₁₆S₃₂, over 139.5 Å². The sheet has the bulk crystal's lattice, and its lowest plane of atoms is held.", "search": "Basin hopping with short anneals, on the learned potentials PET-MAD-XS and PET-MAD-S (1.6), which have no spin, tried 71,873 structures, with the added atoms on the surface, in its bonds and beneath it. The lowest structures with other added elements were also tried here, first on a learned potential. The surface's own atoms could move, but none was added or lost beyond the exchange, which fixes only the net composition. A structure didn't count if a molecule had come off, if two like added atoms had bonded, if one lay among the held atoms, or if it stood over 6 Å above the starting top. DFT calculated 16 of them and relaxed 16, with PET-MAD-S choosing the optimiser's steps. DFT ranked them without spin, apart from the few that had a search for lower states, and then tried 8 of the others again with spin. The lowest in this cell needn't be the real surface's form, nor one that it can reach.", "known_errors": "This surface's values haven't been checked against measurements. On elemental metals, r²SCAN+rVV10 overbound 14 measured adatoms by a mean 12% of their bonds (0.41 eV), and RPBE erred by 5%. Against nine measured enthalpies of reactions among main-group gases, the bare electronic energies were off by a mean 2% (0.16 eV) in r²SCAN+rVV10, 8% in RPBE, 5% in rev-vdW-DF2 and 2% in HSE06. Against four of tungsten's fluorides, which also lack spin–orbit coupling, r²SCAN+rVV10 overbound by a mean 7% (0.9 eV). Removal energies haven't been checked against measurements, and aren't etch rates. They can jump by several eV between coverages, with how well the hole heals. Of about 1,600 whose remaining atoms another calculation also reached, a fifth were over 10% lower with the rest in its lowest known form. RPBE's removal energies can be far below the others'. In one test each on Si, TiN and HfO₂, relaxing the slabs in RPBE at its own volume raised them by 1, 5 and 19% (up to 0.65 eV), which closed under a fifth of that difference. A second search, twice as hard and from another seed, ended over 0.05 eV a cell above or below the first in 3 of 78 plain overlayers, and in 33 of 76 rebuilt layers. Those 33 differed by a median 3% of the mean reaction energy (0.04 eV), and four by over 10%. On the same structures and one k-point, VASP differed from our DFT code by a mean 0.7% in both 173 reaction energies (0.01 eV) and 100 removal energies (0.03 eV).", "lowest_structure_in_r²SCAN+rVV10": "The added atoms lie on the surface, and break none of its back bonds. Its top atoms all lie about 1.8 Å to the side of the S atoms' starting places, and its shortest Mo–Mo distance is 2.69 Å, against 3.17 at first, so this is another phase of the sheet.", "reaction_energies_eV (negative is downhill)": [{"reaction": "S(surface) + HCl(g) + 1/2 H₂(g) → Cl(surface) + H₂S(g)", "mean_from_the_starting_surface": {"r²SCAN+rVV10": 1.04, "RPBE": 1.19, "rev-vdW-DF2": 1.15, "HSE06": 1.08}, "methods_on_its_sign": "they agree", "mean_from_12_to_16_in_the_cell": {"r²SCAN+rVV10": 0.67, "RPBE": 0.72, "rev-vdW-DF2": 0.67, "HSE06": 0.71}}, {"reaction": "S(surface) + 1/2 Cl₂(g) → Cl(surface) + 1/2 S₂(g)", "mean_from_the_starting_surface": {"r²SCAN+rVV10": 0.9, "RPBE": 1.05, "rev-vdW-DF2": 1.05, "HSE06": 1.04}, "methods_on_its_sign": "they agree"}], "taking_off_an_atom": {"about": "The energy to take one atom of the surface into the gas, alone or with ligands from within 5 Å. PET-MAD-S ranked up to 12 unlike atoms that have enough within that reach, mostly with only their own and the nearest others, and DFT relaxed what the easiest of those left behind. That had no further search, so each value is an upper bound on its reaction's energy in this cell. A lone atom was taken from a modified site. Bonds and moves are net changes, since a like atom can drop into the hole. Only these products were tried.", "from_this_surface": [{"leaves_as": "MoCl₅(g)", "its_unpaired_electrons_in_r²SCAN+rVV10": 1, "energy_eV": {"r²SCAN+rVV10": 10.14, "RPBE": 5.12, "rev-vdW-DF2": 9.1, "HSE06": 9.02}, "methods_on_the_sign": "they agree", "bonds_cut": {"Mo–S": 3, "Mo–Cl": 12}, "net_bonds_gained_by_the_rest": {"Mo–Cl": -1}, "its_ligands": "It had 3 of its 5 ligands, and took 2 from other atoms.", "atoms_tried": 4, "largest_move_of_the_rest_Å": 1.81, "doubts": ["Some of these results are doubtful; see the notes after them."], "notes_on_the_results": {"doubts": ["In HSE06 the program warned of: unconfirmed state."]}}], "from_the_starting_surface": [{"leaves_as": "S(g)", "its_unpaired_electrons_in_r²SCAN+rVV10": 2, "energy_eV": {"r²SCAN+rVV10": 6.11, "RPBE": 5.17, "rev-vdW-DF2": 6.06, "HSE06": 5.93}, "methods_on_the_sign": "they agree", "bonds_cut": {"Mo–S": 3}, "atoms_tried": 1, "largest_move_of_the_rest_Å": 0.07}]}, "the_modified_layer": {"about": "All in r²SCAN+rVV10, as means over each group. For the surface's own atoms, two numbers are the values before and after the modification. Bonds are judged by distance. A back bond joins two of the starting surface's atoms, other than H and terminal groups, and counts as broken once it's 25% longer or another atom has gone into it. ICOHP (more negative for a stronger covalent bond, and not a bond energy) and the bond order ICOBI come from our DFT code's own, still provisional projection, and compare only between bonds of the same elements. Bader's charges are left out where their basins are in doubt. Löwdin's depend on the projection, and show only trends.", "added_atoms": [{"atoms": "16 Cl, bonded to 3 Mo", "height_over_those_Å": 1.69, "Bader_charge_e": -0.59, "Löwdin_charge_e": -0.2, "Cl–Mo": {"length_Å": 2.51, "range_Å": [2.41, 2.65], "ICOHP_eV": -2.28, "ICOBI": 0.33}}], "lowest_and_highest_added_atom_over_the_starting_top_Å": [-0.05, 0.31], "mean_distance_to_the_nearest_like_added_atom_Å": {"Cl": 3.11}, "the_surface's_atoms": [{"atoms": "16 Mo, bonded to 3 Cl of the added atoms", "rise_Å": 0.0, "Bader_charge_e": [1.33, 1.25], "change_of_Löwdin_charge_e": 0.0, "back_bonds_an_atom": {"before": 6.0, "kept": 3.0, "lost_in_the_exchange": 3.0}, "kept_back_bonds": {"to": "S", "length_Å": [2.403, 2.411], "ICOHP_eV": [-3.46, -3.51], "ICOBI": [0.652, 0.69]}}], "broken_back_bonds_in_the_cell": 0}, "levels_eV": {"about": "The edges are the highest filled and lowest empty levels on the mesh, from the vacuum over the top face.", "edges": {"r²SCAN+rVV10": {"before": {"whole_slab": [-6.16, -4.4]}, "after": {"whole_slab": [-4.64, -3.86]}}, "HSE06": {"before": {"whole_slab": [-6.38, -4.23]}, "after": {"whole_slab": [-4.95, -3.59]}}}, "rise_of_the_vacuum_level_over_the_held_atoms'_potential": {"r²SCAN+rVV10": -1.21, "RPBE": -1.17, "rev-vdW-DF2": -1.16, "HSE06": -1.25}}, "other_structures": {"others_that_r²SCAN+rVV10_relaxed_to_within_0.01_to_0.2_eV_a_cell": 9}, "structure": {"about": "Relaxed in r²SCAN+rVV10, in Cartesian Å, and without its 0 deepest atoms.", "cell": [[12.693, 0.0, 0.0], [-6.346, 10.992, 0.0], [0.0, 0.0, 23.0]], "added": ["Cl 6.37 5.47 5.43", "Cl 3.19 10.97 5.43", "Cl -0.01 5.53 5.43", "Cl 3.16 0.03 5.42", "Cl 9.51 5.36 5.30", "Cl 1.46 8.31 5.30", "Cl 4.63 2.81 5.30", "Cl 6.34 10.86 5.30", "Cl 3.14 5.51 5.20", "Cl 6.32 0.01 5.20", "Cl 7.93 8.22 5.20", "Cl 11.10 2.72 5.20", "Cl 7.89 2.71 5.07", "Cl 4.72 8.20 5.07", "Cl -1.64 8.23 5.07", "Cl 1.53 2.74 5.07"], "others": ["Mo -3.30 7.06 3.60", "Mo 2.88 7.36 3.60", "Mo 6.05 1.86 3.60", "Mo -0.12 1.57 3.60", "Mo 6.45 7.06 3.56", "Mo 9.62 1.57 3.56", "Mo 1.41 4.80 3.56", "Mo -1.77 10.30 3.56", "Mo 5.00 4.61 3.54", "Mo 1.83 10.11 3.54", "Mo -1.44 4.77 3.54", "Mo 7.80 4.74 3.54", "Mo 0.07 7.13 3.54", "Mo 4.62 10.23 3.54", "Mo -4.61 10.27 3.54", "Mo 3.24 1.64 3.53", "S 7.93 6.41 2.01", "S 7.93 0.92 2.01", "S 6.35 3.67 2.01", "S 4.76 6.41 2.01", "S 9.52 3.67 2.01", "S -1.59 6.41 2.01", "S 0.00 9.16 2.01", "S 3.17 9.16 2.01", "S 1.59 6.41 2.01", "S -3.17 9.16 2.01", "S 6.35 9.16 2.01", "S 3.17 3.67 2.01", "S 4.76 0.92 2.01", "S 11.10 0.92 2.01", "S 0.00 3.67 2.01", "S 1.59 0.92 2.00"]}, "run_times": ["r²SCAN+rVV10 relaxation of the starting surface in our DFT code, with other functionals' single points (48 atoms): 445 s on 16 vCPUs (AMD EPYC).", "r²SCAN+rVV10 relaxations of a gas in our DFT code, with other functionals' single points, 7 runs (1 to 6 atoms): 29 to 671 s each on 8 vCPUs (AMD EPYC).", "relaxations with the treatment undone, on the learned potential PET-MAD-S (1.6): 52 s on 16 vCPUs (Intel Xeon).", "r²SCAN+rVV10 relaxations of the surfaces that products leave behind, in our DFT code, with other functionals' single points, 2 runs (42 to 47 atoms): 593 to 7,955 s each on 16 vCPUs (AMD EPYC, Intel Xeon).", "HSE06 single points in our DFT code, from r²SCAN+rVV10's states (47 atoms): 60 s on one H100.", "basin hopping on the learned potentials PET-MAD-XS and PET-MAD-S (1.6), 2 runs (48 atoms): 2,238 to 2,564 s each on 16 vCPUs (AMD EPYC).", "r²SCAN+rVV10 relaxations of a coverage's candidates in our DFT code, with other functionals' single points, 2 runs (48 atoms): 3,870 to 3,945 s each on 16 vCPUs (AMD EPYC, Intel Xeon 6975P-C).", "relaxations with a learned potential, and not DFT (48 atoms): 2 s on one shared H100.", "HSE06 single points in our DFT code, from r²SCAN+rVV10's states (42 atoms): 322 s on one H200."]}